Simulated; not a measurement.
{"formula": "DyBr3", "space_group": "C2/m", "property": "relaxed structure and formation energy", "method": {"name": "r²SCAN+rVV10", "program": "our DFT code", "known_error": "On layered crystals in our tests, it missed measured formation enthalpies by 0.08 eV per atom and volumes by 1.9% on average. Its competing phases and elements may have used any of our builds. Put on one zero, their energies agreed within 0.13 meV per atom in nine of ten, but about one magnetic run in fifty ended in another state."}, "notes": ["The hull is built from a list of measured and predicted phases of these elements, in the same method. Most of those were relaxed by a learned potential and then loosely by DFT, which in a few left the potential's cell as it was.", "A label such as Br1 counts that element's sites, in the structure's order.", "Dy is calculated as trivalent, with its 4f electrons held in the core, so their moment and levels are left out. Its PAW file is pslibrary's, regenerated with an added f projector that was set by agreement with VASP.", "Holding 4f in the core leaves false steps in formation energy from one lanthanide to the next. The energy above the hull mostly cancels these steps. A frozen 4f shell overstates the lanthanides' contraction. In our r²SCAN tests against measured cells, insulators' volumes were typically 2% too large with Pr or Nd and 1 to 2% too small with Dy to Tm, against 0.5% too large with Y, La or Lu.", "The gap in r²SCAN+rVV10 is usually too narrow, but the 4f levels that are left out, above all Pr's and Tb's, can really lie inside a wide gap, and make the real one narrower still."], "structure": {"cell": {"a": 7.062, "b": 12.202, "c": 6.776, "beta": 110.25}, "sites": [["Dy", "4g", 0, 0.1664, 0], ["Br", "4i", 0.2305, 0, 0.2536], ["Br", "8j", 0.2437, 0.1741, 0.7525]], "relaxed_in": "r²SCAN+rVV10", "before_relaxation": {"source": "a calculated one from the Alexandria database", "space_group": "C2/m", "cell": {"a": 7.249, "b": 12.547, "c": 7.45, "beta": 108.91}, "sites": [["Dy", "4g", 0, 0.1663, 0], ["Br", "4i", 0.2098, 0, 0.2305], ["Br", "8j", 0.2411, 0.1829, 0.7711]]}}, "values": {"formation_energy_eV_per_atom": -2.129, "energy_above_hull_meV_per_atom": 0, "band_gap_eV": 4.13, "gap_is_direct": false, "least_direct_gap_eV": 4.17, "density_g_per_cm3": 4.88, "volume_Å3_per_atom": 34.23, "magnetic_order_without_4f_moments": "none", "dimensions_of_bonding": 2, "is_polar": false, "nearest_neighbours_Å": {"Dy–Br": 2.79}, "neighbours": {"Dy": "6 Br at 2.79 Å [DyBr₆ octahedron, angles 86 to 93°]", "Br1": "2 Dy at 2.79 Å (93° apart)", "Br2": "2 Dy at 2.79 Å (94° apart)"}, "lowest_mixture_of_other_formulas": [{"formula": "Dy2Br5", "space_group": "P2_1/m", "share_of_atoms": 0.583, "formation_energy_eV_per_atom": -2.052, "structure_is_by_analogy": true}, {"formula": "DyBr4", "space_group": "C2/m", "share_of_atoms": 0.417, "formation_energy_eV_per_atom": -1.65, "structure_is_from": "Alexandria"}], "energy_above_that_mixture_meV_per_atom": -244}, "measured": ["Measured on DyBr3 (FeCl3 type, R-3): density 4.78 g/cm³.", "Measured on DyBr3 (R-3): formation enthalpy -836.2 kJ/mol (298 K)."], "notes_on_the_results": {"notes": ["DFT reaches this structure both by itself and after a learned potential has taken the relaxation's first steps. No distortion of lower symmetry was looked for, except any that an order of spins or orbitals brings, so the crystal may be unstable against one.", "Through its 6 Br, Dy shares edges with 3 Dy.", "The strongest bonds, judged by their lengths, form layers, and the shortest contact between those is Br–Br at 3.92 Å.", "The formation energy is relative to hcp Dy (taken without spin, though weak 5d moments would lower that metal by about 20 meV per atom in r²SCAN with 4f frozen) and solid Br₂.", "Another structure of this formula, one built by analogy with a form of SmBr₃, in space group Cmcm, lies 3 meV per atom below the crystal, which counts as a tie, and its volume is about 18% smaller.", "No moments survive from a start with parallel spins.", "The band gap is indirect, from Γ to the zone-boundary point k = (0, 1, 0). The least direct gap lies at the zone-boundary point k = (0, 1, 0). Here k is in the reciprocal axes of the conventional cell."]}, "run_times": {"relaxation_and_ground_state": ["The learned potential PET-OMat, first guess at the structure, which DFT may not use (8 atoms): 9 s on 4 vCPUs (Intel Xeon).", "Our DFT code, r²SCAN+rVV10 single point, 2 runs (8 atoms, 30 k-points, spin-polarised): 22 to 23 s each on 4 vCPUs (Intel Xeon).", "Our DFT code, r²SCAN+rVV10 relaxation, 2 runs (8 atoms): 8 s (30 k-points, 9 steps) and 8 s (135 k-points, 2 steps) on 16 vCPUs (Intel Xeon).", "Our DFT code, r²SCAN+rVV10 relaxation, 3 runs (8 atoms): from 11 s (36 k-points, 2 steps) to 16 s (3×3×3 k-mesh, 5 steps) on 4 vCPUs (Intel Xeon), summing to 41 s.", "Our DFT code, r²SCAN+rVV10 single point with band energies (8 atoms, 36 k-points, bands at 96 k-points): 9 s on 16 vCPUs (Intel Xeon).", "Our DFT code, r²SCAN+rVV10 single point with band energies (8 atoms, 36 k-points, bands at 10 k-points): 10 s on 4 vCPUs (Intel Xeon).", "Together these used 14 vCPU-minutes."]}}